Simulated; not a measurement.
{"formula": "YbPdCu4", "space_group": "F-43m", "property": "Bader charges", "method": {"name": "r²SCAN, with Bader's analysis of the density", "program": "our DFT code", "known_error": "In our tests on over 100 crystals, our DFT code's and VASP's mean charges of an element differed by 0.01 e in the median, and by about 0.3 e at most, in perchlorates, where our DFT code's match a calculation with all the electrons."}, "notes": ["A Bader charge is not an oxidation state: in a salt it's usually smaller, and in an alloy it also counts how the atoms share the space.", "Our own script averages the atoms' charges, and gives any maximum of the density on a bond between two like atoms of a non-metal or metalloid to those atoms.", "Electrons between the atoms, as in an electride, count as an atom's unless the density has a maximum there.", "The values leave out spin–orbit coupling.", "The remaining notes are on the crystal's structure and ground state.", "A real form can lie above another if it is made at high pressure or temperature. DFT can also misrank two forms, as r²SCAN puts rutile above anatase, and hcp Co above bcc.", "r²SCAN binds trivalent Yb too weakly, by about 0.6 eV for each Yb atom beyond its usual error, and divalent YbCl₂ by 0.4, in our tests against measurement. It also puts Yb's filled 4f levels too high, which narrows the gap of a compound of divalent Yb or closes it."], "caution": "The crystal's structure or ground state is in some doubt; see the notes after the results.", "structure": {"cell": {"a": 6.989}, "sites": [["Yb", "4a", 0, 0, 0], ["Pd", "4c", 0.25, 0.25, 0.25], ["Cu", "16e", 0.6242, 0.6242, 0.6242]], "relaxed_in": "r²SCAN", "starting_structure": "a calculated one from the Materials Project"}, "values": {"mean_charges_e": {"Yb": 1.42, "Pd": -0.63, "Cu": -0.2}, "mean_basin_volumes_Å3": {"Yb": 13.9, "Pd": 19.2, "Cu": 13.0}}, "ground_state": {"method": "r²SCAN", "program": "our DFT code", "energy_above_hull_meV_per_atom": 14, "magnetic_order": "none"}, "notes_on_the_results": {"notes": ["The remaining notes are on the crystal's structure and ground state.", "The crystal lies 14 meV per atom above another structure of this formula, one built by analogy with a form of CeCu₄Ga, in space group Cmmm.", "Spin–orbit coupling takes the ground state's density of states at the Fermi level from 0.46 to 1.04 per eV per atom. So large a change may come from a sharp peak, and is then unreliable."]}, "run_times": {"this_property": ["Our DFT code, r²SCAN single point with Bader charges (6 atoms, 1,024 k-points): 21 s on 4 vCPUs (AMD EPYC)."]}}